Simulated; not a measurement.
{"formula": "CuTaF6", "space_group": "R-3", "property": "elastic stiffness", "method": {"name": "r²SCAN, from the stresses under strains of about 1% with the atoms relaxed, at 0 K", "program": "dft", "known_error": "In our tests of r²SCAN on semiconductors and insulators without moments, the bulk modulus was typically 6% from the measured one (167 crystals), and the shear modulus 4%, mostly too high (57)."}, "notes": ["The constants are the independent ones, in Voigt's notation, with x along a and y in the plane of a and b.", "The first three moduli are a polycrystal's, as Hill's means of Reuss's and Voigt's bounds, and they give the sound speeds and the Debye temperature. The hydrostatic bulk modulus is a single crystal's, in the limit of zero pressure. The minimum conductivity is Cahill's estimate of what vibrations alone would carry in the same solid fully disordered, at high temperature, and isn't the crystal's.", "An elastically stable crystal can still have unstable vibrations.", "The values leave out spin–orbit coupling.", "The remaining notes are on the crystal's structure and ground state.", "r²SCAN puts Cu's and Ag's filled d levels too high, so such a compound's gap is typically 1 to 2 eV too narrow, and can close."], "structure": {"cell": {"a": 5.181, "c": 14.445}, "sites": [["Cu", "3a", 0, 0, 0], ["Ta", "3b", 0, 0, 0.5], ["F", "18f", 0.0219, 0.3772, 0.2438]], "relaxed_in": "r²SCAN", "starting_structure": "a calculated one from the Alexandria database"}, "values": {"bulk_modulus_GPa": 16.1, "shear_modulus_GPa": 9.0, "young_modulus_GPa": 22.7, "poisson_ratio": 0.26, "elastically_stable": true, "elastic_constants_GPa": {"C11": 24.6, "C12": 4.8, "C13": 15.0, "C33": 38.4, "C44": 11.9, "C14": -5.2, "C15": -1.5}, "density_g_per_cm3": 5.32, "hydrostatic_bulk_modulus_GPa": 14.7, "bulk_modulus_bounds_GPa": [14.7, 17.5], "shear_modulus_bounds_GPa": [7.7, 10.3], "universal_anisotropy_index": 1.8, "bulk_over_shear_modulus": 1.79, "young_moduli_along_x_y_z_GPa": [16.2, 16.2, 23.1], "linear_compressibilities_along_x_y_z_per_TPa": [34.5, 34.5, -0.88], "longitudinal_sound_speed_km_per_s": 2.3, "transverse_sound_speed_km_per_s": 1.3, "mean_sound_speed_km_per_s": 1.45, "debye_temperature_K": 179, "minimum_lattice_thermal_conductivity_W_per_m_K": 0.47}, "ground_state": {"method": "r²SCAN", "program": "dft", "energy_above_hull_meV_per_atom": 55, "magnetic_order": "none"}, "run_times": {"this_property": ["r²SCAN relaxation in a fixed cell for the elastic constants, 4 runs (8 atoms, 196 k-points, 4 steps): 8 to 15 s each on 16 vCPUs, summing to 44 s.", "r²SCAN relaxation in a fixed cell for the elastic constants (8 atoms, 196 k-points, 1 step): 15 s on 4 vCPUs (Intel Xeon).", "Together these used 13 vCPU-minutes."]}}